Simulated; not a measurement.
{"formula": "NiTa3S6", "space_group": "P6_322", "property": "surface energy and work function", "of": {"face": "(0 0 0 1)", "termination": "half a plane of Ni, with 3 S at 1.45 Å beneath it as cut"}, "method": {"name": "r²SCAN on a slab", "program": "dft", "known_error": "In our r²SCAN tests on four faces of Fe and Ni, work functions were 0.25 to 1.0 eV too low, and Fe's mean surface energy matched measurement; other magnets' are untested."}, "notes": ["Those differ slightly, which adds to the error of any difference between the runs, and can by itself fail a check.", "The slab was started in the crystal's magnetic order, and no other was tried at the face.", "The surface stress is rough: in our test on one face of a metal, it went from 0.8 to 1.9 N/m with the mesh and the thickness.", "The moments are sizes, for each element's outermost atoms, however deep those lie. Each is within a sphere whose radius is about 0.4 of its atom's shortest bond, so a change in that bond at the face changes the value by that alone.", "The cut leaves half of one plane on each side, and a face that ends in a whole plane can have very different values.", "The cut breaks 10.4 Ni–S (2.41 Å) and 3.5 Ni–Ta (3.04 Å) bonds per nm², for the two new faces together.", "The slab is bare and stoichiometric. A learned potential (PET-OMat) chose its cut and starting positions, from which r²SCAN relaxed it. A reconstruction may have been missed, and no other thickness was tried.", "The values leave out spin–orbit coupling.", "The remaining notes are on the crystal's structure and ground state.", "Without a U, r²SCAN can turn an insulating sulfide or selenide with moments into a metal, as r²SCAN did GaV₄S₈ in our tests, though most such metals had no gap in HSE06 either.", "r²SCAN can give a metal moments that are too large, or that the real one lacks, and can choose the wrong order."], "values": {"surface_energy_J_per_m2": 0.52, "work_function_eV": 4.82, "tensile_surface_stress_averaged_over_directions_N_per_m": -0.3, "outer_atoms_move_out_from_slab_middle_A": {"Ni": -0.48}, "moment_within_spheres_of_topmost_atoms_μB": {"Ni": 0.75}, "their_moment_within_spheres_in_the_crystal_μB": {"Ni": 1.19}}, "structure": {"cell": {"a": 5.768, "c": 12.02}, "sites": [["Ni", "2c", "1/3", "2/3", 0.25], ["Ta", "2a", 0, 0, 0], ["Ta", "4f", "1/3", "2/3", 0.5028], ["S", "12i", -0.0005, 0.3324, 0.8703]], "relaxed_in": "r²SCAN", "starting_structure": "a calculated one from the Materials Cloud three-dimensional crystals database, as copied in the data set Massive Atomic Diversity", "slab": {"atoms": 40, "thickness_A": 12.0, "surface_cell": {"a": 5.77, "b": 9.99, "gamma": 90.0}}}, "ground_state": {"method": "r²SCAN", "program": "dft", "energy_above_hull_meV_per_atom": 0, "magnetic_order": "antiferromagnetic"}, "notes_on_the_results": {"notes": ["Another cut of this face gives 0.56 J/m², as the mean of its two sides."]}, "run_times": {"this_property": ["The learned potential PET-OMat, first guess at the structure, which DFT may not use (20 atoms): 11 s on 4 vCPUs (AMD EPYC).", "The learned potential PET-OMat, screening and relaxations of candidate slabs, 4 runs: from 57 s (at most 96 atoms, 1 face) to 7.5 min (at most 150 atoms, 5 faces) on 16 vCPUs, summing to 12 min.", "r²SCAN relaxation in a fixed cell (20 atoms, 49 k-points, spin-polarised, cell with vacuum, 4 steps): 2.3 min on 4 vCPUs (Intel Xeon Platinum 8488C).", "r²SCAN relaxation in a fixed cell (40 atoms, 28 k-points, spin-polarised, cell with vacuum, 5 steps): 8 s on one H100 GPU.", "r²SCAN relaxation in a fixed cell, 4 runs (60 atoms, 21 k-points, spin-polarised, cell with vacuum): from 4.0 min (6 steps) to 7.5 min (7 steps) on 16 vCPUs (AMD EPYC), summing to 24 min.", "r²SCAN single point, 6 runs (spin-polarised): from 40 s (20 atoms, 600 k-points) to 4.9 min (20 atoms, 750 k-points) on 16 vCPUs (AMD EPYC), summing to 17 min.", "r²SCAN single point, 2 runs (60 atoms, 50 k-points, spin-polarised, cell with vacuum): 5.0 to 24 min each on 32 vCPUs.", "r²SCAN single point, 2 runs (spin-polarised): 29 min (40 atoms, 360 k-points) and 68 min (60 atoms, 50 k-points, cell with vacuum) on 16 vCPUs (AMD EPYC).", "Together these used 55 vCPU-hours and 8 s of an H100.", "These runs were for 6 cuts of its faces together."]}}